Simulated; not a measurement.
{"formula": "Rh2Pt2Cu", "space_group": "C2/m", "property": "plasma frequency and Fermi velocity", "method": {"name": "r²SCAN", "program": "The DFT code and BoltzTraP2 26.3.1", "known_error": "In our tests on 28 metals, its plasma frequencies missed the measured ones by 13% in the median and were mostly too high, most of all in the magnets Fe and FeSn, at 1.7 and 2.6 times the measured."}, "notes": ["BoltzTraP2 interpolated the bands from 2295 irreducible k-points. The sums over the Fermi surface are at 300 K, without spin–orbit coupling. The plasma frequency is Drude's, unscreened. All electrons are taken to have one mean free path λ, which isn't calculated. Correlations that make electrons heavier are left out."], "values": {"plasma_frequency_eV": 3.95, "rms_fermi_velocity_1e5_m_per_s": 2.56, "resistivity_times_mean_free_path_1e-16_ohm_m2": 9.27, "lowest_plasma_frequency_eV": 3.9, "highest_plasma_frequency_eV": 4.03, "resistivity_times_mean_free_path_along_best_axis_1e-16_ohm_m2": 8.95, "resistivity_times_mean_free_path_along_worst_axis_1e-16_ohm_m2": 9.49}, "structure": {"cell": {"a": 8.511, "b": 3.83, "c": 6.027, "beta": 134.66}, "sites": [["Rh", "4i", 0.1954, 0, 0.588], ["Pt", "4i", 0.3981, 0, 0.1935], ["Cu", "2a", 0, 0, 0]], "relaxed_in": "r²SCAN", "starting_structure": "a calculated one from the Alexandria database"}, "ground_state": {"method": "r²SCAN", "program": "dft", "energy_above_hull_meV_per_atom": 46, "magnetic_order": "none"}, "notes_on_the_results": {"notes": ["The plasma frequency is 4.03 eV at 5° from the normal to the ab plane, 3.91 at 5° from a and 3.90 along b, with a root mean square of 3.95. On their own k-mesh, these sums have 1.27 states per eV and atom at the Fermi level.", "The resistivity times λ is 8.95 × 10⁻¹⁶ Ω m² at 17° from the normal to the ab plane, 9.39 along b and 9.49 at 17° from a, with a harmonic mean of 9.27."]}, "run_times": {"this_property": ["r²SCAN single point with band energies, 3 runs (5 atoms, 640 k-points): from 30 s to 35 s (both of those: bands at 320 k-points) on 4 vCPUs (Intel Xeon), summing to 98 s.", "r²SCAN single point with band energies, 3 runs (5 atoms, 640 k-points): from 13 s (bands at 1,148 k-points) to 19 s (bands at 1,147 k-points) on 16 vCPUs (Intel Xeon), summing to 47 s.", "BoltzTraP2, band interpolation and Boltzmann transport, 3 runs (5 atoms, 6 bands): from 8 s (323 irreducible k-points) to 33 s (2,295 irreducible k-points) on 4 vCPUs (AMD EPYC), summing to 50 s.", "Together these used 22 vCPU-minutes."]}}